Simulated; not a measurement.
{"formula": "K2NaPO4", "space_group": "I-4", "property": "orbital make-up of the electronic states", "method": {"name": "r²SCAN, with Löwdin's projections of the states", "program": "our DFT code", "known_error": "In our tests on 61 crystals, our DFT code and VASP agreed within 0.05 eV on a centre and 1 point on a share nine times in ten, but another choice of orbitals often changes a share by 10 to 60% of itself, and typically moves a centre by 0.1 eV, or by 0.3 for an early metal's d and 0.7 for a metal's p."}, "notes": ["Our DFT code projects the states on free atoms' orbitals, made orthogonal by Löwdin's method, and our own script averages over energy, so counts and shares are approximate.", "A shell's centre is the mean energy of the middle 80% of its filled states, over all its element's atoms, and its marks are the means around their 10% and 90% points. Its count includes its share of the bonds, so a formally empty shell has one too.", "What a shell has below the lowest energy that is counted, as in the 2s bands of N, O and F, is left out, so its count can be short.", "Energies are from the valence-band top, and states are counted down to −12 eV, or −17 for K 3p. A shell may have gaps between its marks, so its centre is a mean and needn't be a level. Weight in a distant band can pull a mark far out, and the centre too.", "The shares of the highest filled and the lowest empty state are means over any states that are degenerate with them. Those within 0.3 eV can differ, since a flatter band nearby can outweigh that state.", "The remaining notes are on the crystal's structure and ground state.", "The gap in r²SCAN is typically 20 to 30% too narrow, by our tests."], "caution": "Some of these results are doubtful; see the notes after them.", "values": {"filled_shells": {"K 3p": {"electrons_per_atom": 6.0, "centre_eV": -12.12, "lower_mark_eV": -12.5, "upper_mark_eV": -11.7}, "P 3p": {"electrons_per_atom": 1.1, "centre_eV": -4.26, "lower_mark_eV": -4.4, "upper_mark_eV": -3.0}, "O 2p": {"electrons_per_atom": 5.2, "centre_eV": -1.95, "lower_mark_eV": -4.9, "upper_mark_eV": -0.1}}, "shares_within_0.3_eV_of_the_valence_band_top_percent": {"O 2p": 98, "the rest": 2}, "shares_within_0.3_eV_of_the_conduction_band_bottom_percent": {"O 2p": 2, "the rest": 98}, "shares_of_the_highest_filled_state_percent": {"O 2p": 98, "the rest": 2}, "shares_of_the_lowest_empty_state_percent": {"the rest": 100}}, "structure": {"cell": {"a": 5.919, "c": 7.05}, "sites": [["K", "2a", 0, 0, 0], ["K", "2c", 0, 0.5, 0.25], ["Na", "2b", 0, 0, 0.5], ["P", "2d", 0, 0.5, 0.75], ["O", "8g", 0.1238, 0.3232, 0.6252]], "relaxed_in": "r²SCAN", "starting_structure": "a calculated one from the Alexandria database"}, "ground_state": {"method": "r²SCAN", "program": "our DFT code", "energy_above_hull_meV_per_atom": 31, "magnetic_order": "none"}, "notes_on_the_results": {"notes": ["The highest energy at which K 3p holds most of the states is −11.65 eV, and the next band begins 4.80 eV above that.", "The rest of the states lies in shells that aren't named, such as most elements' outer s, or in no orbital, as between the atoms. At the conduction-band bottom it is so large that the named shells are a poor description. Most metals' empty p shells aren't projected on, so their neighbours' counts and shares take in part of that weight."]}, "run_times": {"this_property": ["Our DFT code, r²SCAN single point with density of states (8 atoms, 6×6×6 k-mesh, 13×13×13 k-mesh for the density of states): 18 s on 16 vCPUs (Intel Xeon)."]}}